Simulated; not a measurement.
{"material": "amorphous Sn₅₆Ga₂₃In₂₁ oxide", "nominal_atomic_percent": {"Ga": 8.27, "In": 7.55, "O": 64.03, "Sn": 20.14}, "how_its_cells_were_made": "The learned potential PET-MAD-S 1.6 cooled 6 melts of about 100 atoms (starting temperature 3400 to 4000 K) at 75 to 87 K/ps, with its pressure corrected to DFT's, to 45% of their starting temperature, and then to 300 K in a few ps. VASP, in r²SCAN+rVV10 without spin, then relaxed each glass's atoms and volume at 0 K. Springs kept the hot anions from pairing. So fast a quench leaves more disorder than a real glass has, and the composition may really crystallise or unmix.", "cells": 6, "density": {"method": "The volume that VASP's r²SCAN+rVV10 gave after the learned potential's quench.", "known_error": "It was 4% from the measured density (root mean square) in 45 oxide glasses and dense films.", "g_per_cm3": 6.28}, "thermal_conductivity": {"method": "Calculated by the harmonic theory of Allen and Feldman, in r²SCAN+rVV10 without spin, by our plane-wave PAW DFT code. That relaxed each cell's atoms again at its volume, to 0.003 eV/Å, and found its force constants by perturbation theory, at 500 eV and Γ. They were interpolated to 4×4×4 wavevectors, with the long-ranged forces of the Born charges. A mode's diffusivity sums its couplings to the others by the heat flux, and we gave that sum's delta function a Gaussian's standard deviation of 1 to 1.1 meV, which is four spacings of the lower half of the modes. The modes have Bose–Einstein statistics, and the structure is frozen at every temperature. Anharmonicity, the long free paths of sound waves, any electrons' heat and a film's interfaces are left out.", "known_error": "It usually reads low, and it failed its check on films. For about 55 bulk oxide glasses at room temperature, it gave a median 0.8 of the measured value, and 0.65 to 1.1 for eight in ten. About a quarter of those were measured as diffusivities, which we multiplied by our own heat capacities. For 19 oxide and nitride films the median was 0.8 too, but that range was 0.5 to 1.6, and it predicted the changes between one laboratory's films no better than assuming none. In–Zn and In–Ga–Zn oxides read 0.45 to 0.75, and no oxide of Hf or Zr could be checked. Other temperatures are nearly unchecked, and the cold values can be much lower still, as Si₃N₄'s was at 100 K.", "numerical_tests": "In tests on three to fourteen oxide cells each, other k-points, a higher cutoff or HSE06 moved the value at 300 K by under 2%. Twice the atoms moved Al₂O₃'s by 2%, and SiO₂'s by −1 ± 8%. VASP's force constants, with our own sum, agreed within 3% in two cells.", "cautions": ["Some of these results are doubtful; see the notes after them."], "at_300_k_w_per_m_k": 0.78, "its_standard_error_over_the_cells": 0.02, "by_cell_at_300_k_w_per_m_k": {"1": 0.76, "2": 0.806, "3": 0.767, "4": 0.777, "5": 0.729, "6": 0.842}, "thermal_diffusivity_at_300_k_mm2_per_s": 0.32, "by_temperature_w_per_m_k": {"100 K": 0.424, "150 K": 0.563, "200 K": 0.662, "250 K": 0.731, "300 K": 0.78, "400 K": 0.841, "500 K": 0.874, "600 K": 0.894}, "notes_on_the_results": {"cautions": ["In cell 4, some interpolated modes away from Γ are imaginary, and are left out."]}}, "minimum_thermal_conductivity": {"method": "Cahill and Pohl's formula, for comparison, with the speeds of sound from Voigt's averages of VASP's r²SCAN+rVV10 elastic constants. For those a learned potential proposed how the ions follow a strain.", "known_error": "For about 75 oxides and nitrides, the value at 300 K was a median 1.0 times the measured one, and 0.7 to 1.6 for eight in ten. Such cells' Young's moduli average about a fifth under the measured ones, so the speeds are probably a tenth low.", "longitudinal_and_transverse_speeds_km_per_s": [5.16, 2.64], "at_300_k_w_per_m_k": 0.94, "at_high_temperature_w_per_m_k": 1.1}, "thermodynamics": {"method": "Our harmonic sums over the same r²SCAN+rVV10 modes of our DFT code, at constant volume.", "known_error": "They weren't checked against measurements. They leave out anharmonicity, expansion, the glass transition and the configurational entropy.", "heat_capacity_j_per_g_k": {"100 K": 0.163, "150 K": 0.244, "200 K": 0.306, "250 K": 0.353, "300 K": 0.388, "400 K": 0.433, "500 K": 0.458, "600 K": 0.473}, "vibrational_entropy_at_300_k_j_per_k_and_mole_of_atoms": 20.0, "zero_point_energy_mev_per_atom": 67.9}, "vibrations": {"method": "Our sums over the same harmonic r²SCAN+rVV10 modes and Allen–Feldman diffusivities of our DFT code, with the cells pooled. A participation ratio is 1 where all atoms share a mode's energy equally.", "known_error": "They weren't checked against measurements. In four cells of various glasses, VASP's wavenumbers agreed within about 5 cm⁻¹ (root mean square). So small a cell describes the lowest band poorly, and overstates a localised mode's participation ratio.", "columns": ["per cent of the modes", "their mean diffusivity in mm²/s", "per cent of the conductivity at 300 K", "their mean participation ratio at Γ", "per cent of the infrared intensity at Γ, by the Born charges of every cell"], "by_wavenumber_per_cm": {"0 to 50": [1.5, 0.927, 5.8, 0.17, 0.2], "50 to 100": [7.3, 0.527, 15.7, 0.26, 0.9], "100 to 150": [10.3, 0.429, 17.7, 0.32, 1.5], "150 to 200": [9.8, 0.375, 14.3, 0.38, 3.9], "200 to 250": [9.4, 0.317, 11.2, 0.41, 6.1], "250 to 300": [8.2, 0.25, 7.3, 0.39, 6.3], "300 to 350": [6.3, 0.202, 4.3, 0.32, 9.5], "350 to 400": [5.5, 0.194, 3.4, 0.26, 8.5], "400 to 450": [5.6, 0.207, 3.5, 0.24, 11.7], "450 to 500": [6.2, 0.248, 4.2, 0.26, 14.0], "500 to 550": [6.3, 0.251, 3.9, 0.26, 11.6], "550 to 600": [5.5, 0.245, 3.1, 0.25, 8.3], "600 to 650": [5.4, 0.241, 2.7, 0.23, 6.5], "650 to 700": [4.8, 0.196, 1.7, 0.18, 4.5], "700 to 750": [4.1, 0.132, 0.9, 0.13, 3.5], "750 to 800": [2.9, 0.077, 0.3, 0.07, 2.4], "800 to 850": [0.9, 0.022, 0.0, 0.03, 0.4], "850 to 900": [0.2, 0.012, 0.0, 0.02, 0.2]}}, "dielectric_response": {"method": "Perturbation theory in r²SCAN+rVV10 by our DFT code, on a shifted 2×2×2 mesh, with the ions' part from the harmonic modes at Γ. One soft mode can dominate that part in a cell, so these are medians over every cell.", "known_error": "These weren't themselves checked against measurements. In 356 oxide cells both constants were a median 2% above those of a method in VASP, whose static constant erred by about 25% against measured oxides. That one was 1.6 to 1.8 times too high for five of nine films with much La or Zr, and only 0.4 to 0.6 of the four highest measured constants, those of Nb₂O₅, SrTa₂O₆, LaLuO₃ and a bismuth borate.", "electronic_dielectric_constant": 4.11, "static_dielectric_constant": 13.8, "mean_born_charges_e": {"Ga": 3.02, "In": 3.38, "O": -2.06, "Sn": 4.04}}, "run_times": ["r²SCAN+rVV10 relaxation, perturbation theory with a field and Allen–Feldman sums in our DFT code, 6 runs (100 to 103 atoms): 665 to 780 s each on 16 vCPUs (AMD EPYC)."]}